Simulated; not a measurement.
{"material": "amorphous Si₀.₆Ga₀.₄O₁.₈ on monolayer MoS₂", "family": "amorphous insulators on monolayer channels", "design": {"channel": "MoS2", "host": "Si", "guest": "Ga", "share": 0.4, "nitrogen": 0}, "what": "one periodic stack of amorphous Si₀.₆Ga₀.₄O₁.₈ and monolayer MoS₂, with two interfaces", "formula": "Ga18Mo12H8O85S24Si27", "method": "A stack is periodic, with one perfect trigonal prismatic sheet of 12 formula units between the two faces of a film of the insulator. The film was melted and quenched alone by the learned potential PET-MAD, with every mass set to 25 u, and four hydrogens on each face, which extra anions balance (two H₂O in an oxide). Restraints kept it within 21 Å, the anions apart, and each hydrogen on an anion near its face. That potential, with D3's dispersion, laid the sheet on the film and set the stack's height. Then r²SCAN+rVV10 relaxed its atoms for up to about eight steps at Γ, and r²SCAN at one other k-point lined up the sheet and the film's middle by the potentials at their atoms. The insulator's edges are medians over 6 cells of the glass alone, which PET-MAD quenched and r²SCAN relaxed. They are from PBE0 with 1/ε∞ of exact exchange, in one snapshot of PET-MAD's zero-point and 300 K vibrations. The sheet is cut from the 2H crystal, as r²SCAN+rVV10 relaxes that. Its edges are the free sheet's in HSE06, each moved as spin–orbit coupling moves r²SCAN's. The code is our DFT code, but for the crystal, the spin–orbit shifts and the glass's ε∞, which are VASP's.", "check_against_measurements": {"summary": "This method failed its check, against 20 barriers for holes by photoemission on MoS₂ and WS₂ of one or more layers. A change of insulator was 1.31 eV off (root mean square), where 0.5 was allowed and predicting no change gives 1.28. The values were 1.0 eV off, and the worst, one each of TiO₂ and ZnO, 2.5 eV. Three changes of channel on silica were 0.95 eV off, against 0.57. Six conduction edges by internal photoemission were from 0.4 eV too low to 1.4 eV too high. These figures are from before hydrogen was tethered to the anions in the melt. The channel's gap, which the barrier for electrons subtracts, is unchecked, as are the density, the permittivity and the bonds.", "properties": {}}, "caveats": ["The barriers rest on the dipoles of the film's faces, which the potential and the assumed amount of hydrogen set, and the standard errors leave that out. The potential feels no long-range field, and nothing keeps a film unpolarised. So a stack's barriers are for the film's middle, between faces whose own can differ by 2 eV. An insulator that is grown on a sheet may meet it quite differently, and its screening of the sheet's gap isn't included.", "A stack has a gap if r²SCAN gives it over 0.3 eV at its one k-point. The others are averaged in, and the mean is unsound if they are the majority.", "By our own rule, a cell is partly crystallised if its cations' strongest Bragg peak is over half a perfect crystal's. Glassy ones have 0.15 to 0.4 of it, and some lie between.", "The hybrid's gaps of these glasses can miss those of real films by about 2 eV either way. Silica's is 9.9 eV against a measured 8.9 (Afanas'ev and Stesmans, 2000).", "The quick quench leaves defects in some films, such as molecules of water, or silicon with under four anions."], "against_photoemission": "This very pair wasn't compared. In the check's SiO₂ on monolayer MoS₂, the insulator's conduction edge over the channel's valence edge is 1.41 eV above one group's measured value. In the check's SiO₂ on multilayer MoS₂, the insulator's conduction edge over the channel's valence edge is 0.97 eV above one group's measured value. This design may miss by another amount.", "this_stack": {"electron_barrier_ev": 1.72, "hole_barrier_ev": 3.503, "r2scan_gap_at_one_k_point_ev": 2.039}, "mean_of_all_stacks": {"electron_barrier_ev": 1.469, "hole_barrier_ev": 3.758, "percent_with_a_gap": 100.0}, "partly_crystallised": false, "strongest_bragg_peak_of_the_cations": 0.189, "closest_pair_across_without_hydrogen": {"atoms": "S–Ga", "angstrom": 2.57}, "hydrogens_on_no_anion": 0, "oxygens_with_two_or_more_hydrogens": 1, "silicons_with_under_four_anions": 0, "quench_ps": 13.8, "structure_from_learned_potential": {"lattice_angstrom": [[11.0, 0.0, 0.0], [-5.5, 9.526, 0.0], [0.0, 0.0, 26.623]], "sites_fractional": [["Mo", 0.1664, 0.6487, 0.0512], ["S", 0.8337, 0.316, 0.9924], ["S", 0.8342, 0.3167, 0.1094], ["Mo", 0.3331, 0.9826, 0.0512], ["S", 0.0004, 0.6479, 0.9922], ["S", 0.9996, 0.6495, 0.1091], ["Mo", 0.1661, 0.1487, 0.0503], ["S", 0.8337, 0.8153, 0.9917], ["S", 0.8352, 0.8154, 0.1076], ["Mo", 0.3337, 0.4836, 0.0509], ["S", 0.0007, 0.1509, 0.9918], ["S", 0.0004, 0.1493, 0.1089], ["Mo", 0.5009, 0.8169, 0.0512], ["S", 0.1663, 0.4823, 0.993], ["S", 0.1667, 0.4825, 0.1097], ["Mo", 0.5012, 0.3157, 0.0508], ["S", 0.1684, 0.9836, 0.9921], ["S", 0.1663, 0.9834, 0.1088], ["Mo", 0.667, 0.6489, 0.0503], ["S", 0.3342, 0.316, 0.993], ["S", 0.3332, 0.3159, 0.1088], ["Mo", 0.8346, 0.9831, 0.0502], ["S", 0.5003, 0.6512, 0.9929], ["S", 0.5014, 0.6502, 0.1095], ["Mo", 0.6676, 0.1496, 0.051], ["S", 0.3334, 0.8162, 0.993], ["S", 0.3334, 0.8162, 0.1096], ["Mo", 0.8337, 0.4822, 0.0508], ["S", 0.5001, 0.1478, 0.9931], ["S", 0.5002, 0.1493, 0.1094], ["Mo", 0.0015, 0.8159, 0.0499], ["S", 0.6675, 0.4824, 0.9923], ["S", 0.6676, 0.4832, 0.1091], ["Mo", 1.0, 0.3158, 0.051], ["S", 0.6674, 0.9834, 0.9921], ["S", 0.6686, 0.9838, 0.1091], ["O", 0.5435, 0.8761, 0.6263], ["O", 0.5288, 0.2783, 0.8924], ["Ga", 0.5103, 0.7223, 0.6696], ["O", 0.5508, 0.6089, 0.302], ["Si", 0.6119, 0.4322, 0.5273], ["O", 0.9939, 0.6807, 0.7579], ["O", 0.0105, 0.5824, 0.3535], ["O", 0.5264, 0.1055, 0.6477], ["O", 0.7821, 0.8523, 0.7917], ["O", 0.0559, 0.0246, 0.8033], ["Ga", 0.5302, 0.459, 0.3352], ["O", 0.5659, 0.3581, 0.2926], ["O", 0.816, 0.3355, 0.5612], ["O", 0.2005, 0.7158, 0.4145], ["Ga", 0.406, 0.3385, 0.8893], ["Ga", 0.843, 0.1063, 0.872], ["O", 0.0639, 0.5235, 0.4916], ["O", 0.9158, 0.7069, 0.4162], ["Si", 0.6235, 0.0511, 0.6217], ["O", 0.6117, 0.0675, 0.5615], ["O", 0.78, 0.873, 0.6928], ["Ga", 0.917, 0.5064, 0.5341], ["O", 0.566, 0.1235, 0.3094], ["Ga", 0.7704, 0.5266, 0.4275], ["O", 0.7176, 0.0309, 0.7532], ["O", 0.9243, 0.7621, 0.8423], ["O", 0.2865, 0.8867, 0.6218], ["Si", 0.9286, 0.3796, 0.8161], ["O", 0.3155, 0.6411, 0.6465], ["O", 0.3474, 0.5992, 0.2403], ["O", 0.7764, 0.8968, 0.2042], ["O", 0.8147, 0.3721, 0.298], ["O", 0.3385, 0.6666, 0.3227], ["Si", 0.3547, 0.0357, 0.65], ["O", 0.2085, 0.2197, 0.5508], ["Si", 0.7049, 0.8788, 0.7445], ["Ga", 0.3776, 0.7437, 0.3946], ["Ga", 0.0588, 0.5197, 0.4167], ["O", 0.5911, 0.8464, 0.2724], ["O", 0.8388, 0.8456, 0.2945], ["O", 0.824, 0.7516, 0.598], ["Si", 0.7586, 0.2382, 0.4221], ["O", 0.5178, 0.484, 0.5006], ["Si", 0.9609, 0.8081, 0.2825], ["Si", 0.7026, 0.6087, 0.6248], ["O", 0.2966, 0.1301, 0.6234], ["Ga", 0.0963, 0.7817, 0.3804], ["O", 0.998, 0.6759, 0.5622], ["O", 0.1712, 0.3883, 0.3035], ["O", 0.3574, 0.3941, 0.3684], ["O", 0.9318, 0.5202, 0.8375], ["Si", 0.4269, 0.1435, 0.7521], ["Si", 0.6682, 0.1091, 0.7926], ["O", 0.5172, 0.0799, 0.7762], ["Si", 0.1874, 0.2707, 0.4964], ["O", 0.0494, 0.8691, 0.6731], ["O", 0.0916, 0.944, 0.5656], ["O", 0.8881, 0.9731, 0.8798], ["Si", 0.6479, 0.2757, 0.2815], ["O", 0.03, 0.0901, 0.6243], ["O", 0.5646, 0.609, 0.6426], ["O", 0.107, 0.3765, 0.6706], ["Ga", 0.9461, 0.1124, 0.4162], ["Si", 0.9132, 0.9012, 0.8301], ["O", 0.3527, 0.0911, 0.3695], ["O", 0.5414, 0.7608, 0.7353], ["Si", 0.8961, 0.6285, 0.8064], ["O", 0.6074, 0.4942, 0.3999], ["Ga", 0.3596, 0.7883, 0.5965], ["O", 0.2432, 0.4384, 0.5036], ["O", 0.7352, 0.1839, 0.4792], ["O", 0.8962, 0.6377, 0.2769], ["O", 0.566, 0.2663, 0.523], ["Si", 0.9452, 0.8543, 0.4452], ["O", 0.0498, 0.5842, 0.6621], ["Ga", 0.1007, 0.3126, 0.7417], ["O", 0.7672, 0.5115, 0.497], ["Ga", 0.9895, 0.6918, 0.6912], ["O", 0.854, 0.414, 0.4218], ["O", 0.227, 0.2221, 0.8692], ["Si", 0.1921, 0.3458, 0.3602], ["O", 0.0215, 0.8811, 0.2274], ["Ga", 0.6704, 0.4634, 0.7302], ["O", 0.4751, 0.5209, 0.8963], ["O", 0.0831, 0.8653, 0.3245], ["Si", 0.7621, 0.9177, 0.2639], ["O", 0.7734, 0.5736, 0.6757], ["O", 0.842, 0.1804, 0.391], ["Si", 0.2066, 0.1693, 0.8115], ["Si", 0.2188, 0.5428, 0.2812], ["O", 0.6091, 0.2056, 0.4006], ["Si", 0.1953, 0.5417, 0.5282], ["O", 0.2314, 0.2933, 0.7732], ["Si", 0.1459, 0.5259, 0.6426], ["O", 0.9868, 0.1359, 0.7143], ["O", 0.1108, 0.1751, 0.3726], ["O", 0.5212, 0.297, 0.7263], ["O", 0.4711, 0.9284, 0.3805], ["Ga", 0.2366, 0.124, 0.406], ["Ga", 0.9697, 0.9697, 0.6862], ["Ga", 0.4489, 0.4885, 0.4382], ["O", 0.6704, 0.054, 0.8491], ["O", 0.1153, 0.9411, 0.4304], ["O", 0.8655, 0.9242, 0.4195], ["Si", 0.4925, 0.0785, 0.3651], ["O", 0.7318, 0.5435, 0.789], ["O", 0.3244, 0.0362, 0.7096], ["O", 0.1385, 0.4172, 0.4], ["O", 0.1162, 0.4824, 0.5828], ["Si", 0.1594, 0.0956, 0.5909], ["O", 0.7758, 0.2781, 0.7898], ["O", 0.953, 0.2918, 0.8617], ["O", 0.2968, 0.2674, 0.4545], ["O", 0.6615, 0.2472, 0.2223], ["O", 0.3199, 0.7002, 0.537], ["Si", 0.9531, 0.7935, 0.5581], ["O", 0.082, 0.5497, 0.2649], ["Si", 0.6815, 0.2146, 0.5315], ["Ga", 0.9591, 0.1976, 0.6519], ["O", 0.0296, 0.1779, 0.4773], ["O", 0.8393, 0.0796, 0.2821], ["O", 0.2327, 0.5327, 0.8785], ["O", 0.0458, 0.4196, 0.7733], ["Si", 0.9457, 0.531, 0.2978], ["O", 0.3335, 0.1393, 0.7993], ["O", 0.7803, 0.136, 0.6411], ["O", 0.6528, 0.4803, 0.5852], ["O", 0.4429, 0.6469, 0.4263], ["Si", 0.4733, 0.6871, 0.2828], ["O", 0.9003, 0.8104, 0.5026], ["H", 0.5787, 0.177, 0.2055], ["H", 0.8007, 0.1365, 0.2723], ["H", 0.8631, 0.8981, 0.1965], ["H", 0.0894, 0.8646, 0.211], ["H", 0.1554, 0.4372, 0.8752], ["H", 0.4917, 0.1877, 0.8767], ["H", 0.1892, 0.5897, 0.8788], ["H", 0.4013, 0.5431, 0.8897]]}, "structure_after_r2scan": {"lattice_angstrom": [[11.0, 0.0, 0.0], [-5.5, 9.526, 0.0], [0.0, 0.0, 26.623]], "sites_fractional": [["Mo", 0.2258, 0.687, 0.0389], ["S", 0.894, 0.3569, 0.9805], ["S", 0.8923, 0.3544, 0.0979], ["Mo", 0.3926, 0.0205, 0.0389], ["S", 0.0589, 0.6871, 0.9803], ["S", 0.0597, 0.6876, 0.0978], ["Mo", 0.2249, 0.1863, 0.0387], ["S", 0.8936, 0.8526, 0.9801], ["S", 0.8923, 0.8543, 0.0971], ["Mo", 0.3931, 0.5224, 0.0388], ["S", 0.0597, 0.1883, 0.9798], ["S", 0.0583, 0.1859, 0.0975], ["Mo", 0.5593, 0.8544, 0.0374], ["S", 0.2255, 0.5202, 0.9806], ["S", 0.2263, 0.521, 0.0979], ["Mo", 0.5602, 0.3541, 0.0389], ["S", 0.2257, 0.0201, 0.98], ["S", 0.2259, 0.0206, 0.0977], ["Mo", 0.7252, 0.6875, 0.0385], ["S", 0.393, 0.3541, 0.981], ["S", 0.3924, 0.3543, 0.0971], ["Mo", 0.8937, 0.0209, 0.0379], ["S", 0.559, 0.6876, 0.9794], ["S", 0.5595, 0.6897, 0.0971], ["Mo", 0.7269, 0.1894, 0.0386], ["S", 0.3908, 0.8536, 0.9796], ["S", 0.394, 0.8539, 0.0971], ["Mo", 0.8923, 0.5214, 0.0392], ["S", 0.5593, 0.187, 0.9806], ["S", 0.5596, 0.1872, 0.0976], ["Mo", 0.0594, 0.8538, 0.039], ["S", 0.7259, 0.5207, 0.9799], ["S", 0.7253, 0.5214, 0.0977], ["Mo", 0.0593, 0.354, 0.0393], ["S", 0.7296, 0.0258, 0.9782], ["S", 0.7261, 0.021, 0.0959], ["O", 0.5205, 0.867, 0.6326], ["O", 0.5452, 0.2981, 0.8804], ["Ga", 0.4962, 0.7139, 0.6743], ["O", 0.5426, 0.6044, 0.3095], ["Si", 0.5961, 0.4184, 0.5316], ["O", 0.9716, 0.6554, 0.7632], ["O", 0.9959, 0.5702, 0.3566], ["O", 0.5002, 0.0961, 0.6489], ["O", 0.7853, 0.8329, 0.785], ["O", 0.0421, 0.0161, 0.8163], ["Ga", 0.5197, 0.4522, 0.3412], ["O", 0.5594, 0.354, 0.2989], ["O", 0.8051, 0.3246, 0.5645], ["O", 0.1876, 0.7063, 0.417], ["Ga", 0.421, 0.3573, 0.8821], ["Ga", 0.7849, 0.0723, 0.884], ["O", 0.0514, 0.5153, 0.4957], ["O", 0.9028, 0.6954, 0.4193], ["Si", 0.6022, 0.042, 0.627], ["O", 0.602, 0.0576, 0.5663], ["O", 0.7463, 0.8692, 0.6917], ["Ga", 0.904, 0.4966, 0.5383], ["O", 0.5585, 0.1181, 0.3128], ["Ga", 0.7577, 0.5161, 0.4323], ["O", 0.7011, 0.0104, 0.7665], ["O", 0.904, 0.7454, 0.8468], ["O", 0.2614, 0.875, 0.6244], ["Si", 0.8928, 0.3518, 0.8241], ["O", 0.295, 0.6295, 0.6528], ["O", 0.3435, 0.591, 0.2443], ["O", 0.7873, 0.9282, 0.2059], ["O", 0.8061, 0.3603, 0.3], ["O", 0.3327, 0.6625, 0.3259], ["Si", 0.3287, 0.0241, 0.6525], ["O", 0.1805, 0.2078, 0.5548], ["Si", 0.6856, 0.8633, 0.7484], ["Ga", 0.3663, 0.7374, 0.3979], ["Ga", 0.0469, 0.5109, 0.4208], ["O", 0.5881, 0.8379, 0.272], ["O", 0.8277, 0.8257, 0.2906], ["O", 0.802, 0.7345, 0.6006], ["Si", 0.7454, 0.2287, 0.426], ["O", 0.501, 0.4697, 0.5052], ["Si", 0.9563, 0.7965, 0.2817], ["Si", 0.681, 0.5933, 0.6287], ["O", 0.2701, 0.1192, 0.6268], ["Ga", 0.0807, 0.7683, 0.3824], ["O", 0.9832, 0.6671, 0.5651], ["O", 0.1689, 0.3811, 0.3072], ["O", 0.3468, 0.3858, 0.3747], ["O", 0.9011, 0.4968, 0.8436], ["Si", 0.4024, 0.126, 0.7543], ["Si", 0.6361, 0.0891, 0.7987], ["O", 0.4929, 0.0558, 0.7724], ["Si", 0.1678, 0.259, 0.4995], ["O", 0.0176, 0.8509, 0.6791], ["O", 0.0661, 0.9332, 0.5703], ["O", 0.8317, 0.9378, 0.8785], ["Si", 0.6381, 0.2702, 0.2844], ["O", 0.0016, 0.0777, 0.6285], ["O", 0.5438, 0.5982, 0.6446], ["O", 0.0818, 0.3639, 0.6777], ["Ga", 0.931, 0.1008, 0.4173], ["Si", 0.8912, 0.8838, 0.8333], ["O", 0.3422, 0.0879, 0.3717], ["O", 0.5221, 0.7429, 0.7411], ["Si", 0.8726, 0.609, 0.812], ["O", 0.5961, 0.4885, 0.4056], ["Ga", 0.3367, 0.7749, 0.6029], ["O", 0.2273, 0.4278, 0.507], ["O", 0.7208, 0.1715, 0.4827], ["O", 0.8925, 0.6265, 0.2766], ["O", 0.5532, 0.2535, 0.5269], ["Si", 0.9318, 0.8435, 0.4477], ["O", 0.0281, 0.5731, 0.6648], ["Ga", 0.074, 0.2914, 0.7498], ["O", 0.7521, 0.5002, 0.5017], ["Ga", 0.9653, 0.6755, 0.697], ["O", 0.8422, 0.4043, 0.4265], ["O", 0.2358, 0.229, 0.8737], ["Si", 0.1821, 0.3372, 0.3644], ["O", 0.0243, 0.8753, 0.2284], ["Ga", 0.6471, 0.4464, 0.7355], ["O", 0.4886, 0.5396, 0.8754], ["O", 0.072, 0.8535, 0.3263], ["Si", 0.7609, 0.9149, 0.2662], ["O", 0.7492, 0.5591, 0.6805], ["O", 0.8247, 0.1687, 0.3935], ["Si", 0.1944, 0.1591, 0.8186], ["Si", 0.2149, 0.5351, 0.2849], ["O", 0.5965, 0.199, 0.4045], ["Si", 0.1802, 0.5303, 0.5333], ["O", 0.2111, 0.277, 0.7783], ["Si", 0.1254, 0.5128, 0.6482], ["O", 0.9623, 0.1188, 0.7199], ["O", 0.0995, 0.1661, 0.3757], ["O", 0.4964, 0.2819, 0.7299], ["O", 0.4581, 0.9221, 0.3833], ["Ga", 0.2237, 0.114, 0.4099], ["Ga", 0.9374, 0.9517, 0.6893], ["Ga", 0.4357, 0.4816, 0.4433], ["O", 0.6195, 0.0379, 0.8567], ["O", 0.1017, 0.9304, 0.4328], ["O", 0.8521, 0.9129, 0.4211], ["Si", 0.4813, 0.0735, 0.368], ["O", 0.7091, 0.5288, 0.7934], ["O", 0.2962, 0.0222, 0.7117], ["O", 0.1245, 0.4073, 0.403], ["O", 0.1002, 0.4695, 0.5877], ["Si", 0.1318, 0.0848, 0.5952], ["O", 0.7431, 0.2581, 0.7945], ["O", 0.9071, 0.2557, 0.8682], ["O", 0.2791, 0.2524, 0.4596], ["O", 0.6452, 0.2479, 0.2245], ["O", 0.3046, 0.6881, 0.5431], ["Si", 0.9328, 0.7806, 0.5612], ["O", 0.0766, 0.5389, 0.2689], ["Si", 0.6697, 0.203, 0.5355], ["Ga", 0.934, 0.1856, 0.6587], ["O", 0.0115, 0.1693, 0.4785], ["O", 0.8355, 0.0628, 0.2959], ["O", 0.2277, 0.5386, 0.8697], ["O", 0.0166, 0.3932, 0.7832], ["Si", 0.9375, 0.5192, 0.3], ["O", 0.3141, 0.1209, 0.803], ["O", 0.755, 0.1309, 0.6503], ["O", 0.6332, 0.4633, 0.5899], ["O", 0.4267, 0.6384, 0.4312], ["Si", 0.469, 0.6821, 0.2863], ["O", 0.8841, 0.7985, 0.5048], ["H", 0.5608, 0.1973, 0.2052], ["H", 0.7854, 0.1121, 0.303], ["H", 0.8731, 0.9316, 0.1955], ["H", 0.113, 0.8877, 0.2176], ["H", 0.1578, 0.4406, 0.8669], ["H", 0.4996, 0.1981, 0.8748], ["H", 0.1996, 0.5863, 0.8461], ["H", 0.4144, 0.5606, 0.868]]}, "definitions": "The barrier for holes is the channel's valence edge less the insulator's, and that for electrons is the insulator's conduction edge less the channel's. By our own rule, the glass's valence edge passes over one filled level for every 20 anions, which in oxides usually puts it 0.2 to 0.7 eV under the highest, and with nitrogen can put it further. Its conduction edge passes over up to as many empty levels that are spread over fewer than ten atoms.", "run_times": ["r²SCAN and HSE06 on the channel in our DFT code, 2 runs (3 to 12 atoms): 8 to 30 s each on 16 vCPUs (AMD EPYC, Intel Xeon).", "melt, quench and vibrations of the glass with PET-MAD, 6 runs (112 atoms): 2,393 to 4,398 s each on 4 vCPUs (AMD EPYC).", "r²SCAN relaxation of the glass in our DFT code, 6 runs (112 atoms): 117 to 2,294 s each on 16 vCPUs (AMD EPYC, Intel Xeon).", "levels of the glass in our DFT code, once with HSE06 and twice with dielectric-dependent PBE0, 6 runs (112 atoms): 257 to 358 s each on 16 vCPUs (AMD EPYC).", "melt and quench of the film with PET-MAD, 16 runs (138 atoms): 972 to 2,376 s each on 4 vCPUs (AMD EPYC, Intel Xeon).", "relaxation of the sheet on the film with PET-MAD and D3, 16 runs (174 atoms): 334 to 1,632 s each on 4 vCPUs (AMD EPYC, Intel Xeon).", "r²SCAN+rVV10 relaxation of the stack in our DFT code, 16 runs (174 atoms): 50 to 188 s each on 16 vCPUs (AMD EPYC, Intel Xeon)."]}